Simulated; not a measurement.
{"series": "the P vacancy in a stack of HfO₂ on In-terminated InP(001), by its depth at interface 2, the lower cation-terminated (001) face of InP under HfO₂", "what_changes": "its depth, and with it the local bonds and strain, and the potential of any built-in field, which in a glass is an accident of this small cell", "about": "These values are gathered from the members' own records, and the series may have further members that aren't given here. A pair of members is compared in the methods that have both. The methods disagree on it if two put it in opposite orders, each by more than any stated margin, and it's otherwise too close to tell if one is within that margin. Signs are counted likewise. A percentage is null where the mean size is within the margin. Agreement between methods doesn't show that they're right.", "quantities": [{"quantity": "the level +3/+2, in eV over the valence edge of InP", "methods_and_checks": ["Plane-wave PAW DFT, with waves that fade out about a cutoff of 510 eV and end at 561, the one k-point (¼, ¼, ¼) and 0.01 eV of Gaussian smearing. The meta-GGA r²SCAN and the screened hybrid HSE06 each relaxed all the atoms, at a fixed lattice. Each cell is a periodic stack of 200 to 350 atoms or so, and a charge's images are corrected for in a model of layered dielectrics. Each charge has the lowest form that a search found near that site with the charge kept at the defect. Where a level lies outside the stack's gap, one of its charges is only metastable, and may lie several eV over a form that gives its carrier to the bands. A layer's band edges are calculated apart, in the same functional on a k-mesh, and lined up by the potential at its inner atoms. They are the bulk material's, and lack a thin layer's confinement, though a monolayer's are those of the lone sheet. A crystal's have r²SCAN's shift from spin–orbit coupling, which nothing else has, and a glass's lie in the tails of its bands. Against 10 measured levels of dangling bonds at Si and SiC under SiO₂, HSE06 was 0.58 eV off on average (28% of the gap). That failed our check, as it did no better between like cases than predicting no change. On Si its +1/0 levels were on average 0.31 eV too low (28%), and its 0/−1 levels 0.13 eV too high (12%). On SiC those of a C adatom over a second-layer C, which may not be the measured centre, were 2.01 eV too high (62%). Against 46 measured levels of main-group defects in bulk crystals, placed in the middle of such stacks' channels, HSE06 gave a value for 43, and was 0.13 eV off on average (7% of the gap). That missed our marks, but beat predicting no change between like cases. Against 24 measured levels of transition metals placed likewise, HSE06 was 0.18 eV off on average (13% of the gap). That passed our check. Against 9 measured levels in insulators, which are less surely assigned, HSE06 gave a value for 7, and was 0.54 eV off on average (8% of the insulator's calculated gap), mostly too low. That missed our marks, but beat predicting no change between like cases. Against 36 measured valence offsets at insulators, HSE06 was 0.73 eV off on average (36% of their size), mostly too low. That missed our marks, but beat predicting no change between like cases. HSE06's isotropic hyperfine couplings were a median of 22% from 9 measured ones. That missed our marks, but beat predicting no change between like cases."], "members": [{"member": "2.0 Å into the InP from interface 2, the lower cation-terminated (001) face of InP under HfO₂ (at P12, which was bonded to four In)", "note": "In HSE06 these two charges are never the lowest together. In HSE06's charge −3 a neighbouring In has moved into the vacant site and left its own, which makes another defect. So a level between such a charge and another joins two different defects. In HSE06 these atoms have left their sites in the clean stack, by up to 1.7 Å: in charge −4, In23. The energies and levels of such a charge include that rearrangement. In HSE06's charge 0 and −1 the stack has rebonded well beyond the defect, and an atom over 5 Å away has moved by over 1 Å. Its energy and levels include that rearrangement. A cell of twice the area moves HSE06's energy of charge −3 by +0.23 eV and −4 by +0.16 eV, so the values aren't converged to better than that.", "HSE06": 0.63, "HISS": 0.85, "TASK": 0.4, "r²SCAN": 0.28}, {"member": "8.0 Å into the InP from interface 1, the upper cation-terminated (001) face of InP under HfO₂ (at P41, which was bonded to four In)", "note": "In HSE06 these two charges are never the lowest together. In a cell of twice the area, charge +3, +2 and +1 relaxed to other bonds, which is part of its change there.", "HSE06": 0.45, "HISS": 0.62, "TASK": 0.11, "r²SCAN": 0.13}], "agreement": {"margin": 0.05, "HISS against HSE06": {"on_each_member's_sign": {"agree": 2, "disagree": 0}, "on_each_pair's_order": {"agree": 1, "disagree": 0}, "mean_difference": 0.195, "mean_absolute_difference_as_percent_of_the_mean_size": 36.1, "mean_absolute_difference_in_changes_between_members_as_percent_of_their_mean_size": 27.8}, "TASK against HSE06": {"on_each_member's_sign": {"agree": 2, "disagree": 0}, "on_each_pair's_order": {"agree": 1, "disagree": 0}, "mean_difference": -0.285, "mean_absolute_difference_as_percent_of_the_mean_size": 52.8, "mean_absolute_difference_in_changes_between_members_as_percent_of_their_mean_size": 61.1}, "r²SCAN against HSE06": {"on_each_member's_sign": {"agree": 2, "disagree": 0}, "on_each_pair's_order": {"agree": 1, "disagree": 0}, "mean_difference": -0.335, "mean_absolute_difference_as_percent_of_the_mean_size": 62.0, "mean_absolute_difference_in_changes_between_members_as_percent_of_their_mean_size": 16.7}}}, {"quantity": "the level +3/+1, in eV over the valence edge of InP", "methods_and_checks": ["Plane-wave PAW DFT, with waves that fade out about a cutoff of 510 eV and end at 561, the one k-point (¼, ¼, ¼) and 0.01 eV of Gaussian smearing. The meta-GGA r²SCAN and the screened hybrid HSE06 each relaxed all the atoms, at a fixed lattice. Each cell is a periodic stack of 200 to 350 atoms or so, and a charge's images are corrected for in a model of layered dielectrics. Each charge has the lowest form that a search found near that site with the charge kept at the defect. Where a level lies outside the stack's gap, one of its charges is only metastable, and may lie several eV over a form that gives its carrier to the bands. A layer's band edges are calculated apart, in the same functional on a k-mesh, and lined up by the potential at its inner atoms. They are the bulk material's, and lack a thin layer's confinement, though a monolayer's are those of the lone sheet. A crystal's have r²SCAN's shift from spin–orbit coupling, which nothing else has, and a glass's lie in the tails of its bands. Against 10 measured levels of dangling bonds at Si and SiC under SiO₂, HSE06 was 0.58 eV off on average (28% of the gap). That failed our check, as it did no better between like cases than predicting no change. On Si its +1/0 levels were on average 0.31 eV too low (28%), and its 0/−1 levels 0.13 eV too high (12%). On SiC those of a C adatom over a second-layer C, which may not be the measured centre, were 2.01 eV too high (62%). Against 46 measured levels of main-group defects in bulk crystals, placed in the middle of such stacks' channels, HSE06 gave a value for 43, and was 0.13 eV off on average (7% of the gap). That missed our marks, but beat predicting no change between like cases. Against 24 measured levels of transition metals placed likewise, HSE06 was 0.18 eV off on average (13% of the gap). That passed our check. Against 9 measured levels in insulators, which are less surely assigned, HSE06 gave a value for 7, and was 0.54 eV off on average (8% of the insulator's calculated gap), mostly too low. That missed our marks, but beat predicting no change between like cases. Against 36 measured valence offsets at insulators, HSE06 was 0.73 eV off on average (36% of their size), mostly too low. That missed our marks, but beat predicting no change between like cases. HSE06's isotropic hyperfine couplings were a median of 22% from 9 measured ones. That missed our marks, but beat predicting no change between like cases."], "members": [{"member": "2.0 Å into the InP from interface 2, the lower cation-terminated (001) face of InP under HfO₂ (at P12, which was bonded to four In)", "note": "In HSE06's charge −3 a neighbouring In has moved into the vacant site and left its own, which makes another defect. So a level between such a charge and another joins two different defects. In HSE06 these atoms have left their sites in the clean stack, by up to 1.7 Å: in charge −4, In23. The energies and levels of such a charge include that rearrangement. In HSE06's charge 0 and −1 the stack has rebonded well beyond the defect, and an atom over 5 Å away has moved by over 1 Å. Its energy and levels include that rearrangement. A cell of twice the area moves HSE06's energy of charge −3 by +0.23 eV and −4 by +0.16 eV, so the values aren't converged to better than that.", "HSE06": 0.44, "HISS": 0.68, "TASK": 0.17, "r²SCAN": 0.12}, {"member": "8.0 Å into the InP from interface 1, the upper cation-terminated (001) face of InP under HfO₂ (at P41, which was bonded to four In)", "note": "In a cell of twice the area, charge +3, +2 and +1 relaxed to other bonds, which is part of its change there.", "HSE06": 0.23, "HISS": 0.44, "TASK": -0.16, "r²SCAN": -0.07}], "agreement": {"margin": 0.05, "HISS against HSE06": {"on_each_member's_sign": {"agree": 2, "disagree": 0}, "on_each_pair's_order": {"agree": 1, "disagree": 0}, "mean_difference": 0.225, "mean_absolute_difference_as_percent_of_the_mean_size": 67.2, "mean_absolute_difference_in_changes_between_members_as_percent_of_their_mean_size": 14.3}, "TASK against HSE06": {"on_each_member's_sign": {"agree": 1, "disagree": 1}, "on_each_pair's_order": {"agree": 1, "disagree": 0}, "mean_difference": -0.33, "mean_absolute_difference_as_percent_of_the_mean_size": 98.5, "mean_absolute_difference_in_changes_between_members_as_percent_of_their_mean_size": 57.1}, "r²SCAN against HSE06": {"on_each_member's_sign": {"agree": 1, "disagree": 1}, "on_each_pair's_order": {"agree": 1, "disagree": 0}, "mean_difference": -0.31, "mean_absolute_difference_as_percent_of_the_mean_size": 92.5, "mean_absolute_difference_in_changes_between_members_as_percent_of_their_mean_size": 9.5}}}, {"quantity": "the level +2/+1, in eV over the valence edge of InP", "methods_and_checks": ["Plane-wave PAW DFT, with waves that fade out about a cutoff of 510 eV and end at 561, the one k-point (¼, ¼, ¼) and 0.01 eV of Gaussian smearing. The meta-GGA r²SCAN and the screened hybrid HSE06 each relaxed all the atoms, at a fixed lattice. Each cell is a periodic stack of 200 to 350 atoms or so, and a charge's images are corrected for in a model of layered dielectrics. Each charge has the lowest form that a search found near that site with the charge kept at the defect. Where a level lies outside the stack's gap, one of its charges is only metastable, and may lie several eV over a form that gives its carrier to the bands. A layer's band edges are calculated apart, in the same functional on a k-mesh, and lined up by the potential at its inner atoms. They are the bulk material's, and lack a thin layer's confinement, though a monolayer's are those of the lone sheet. A crystal's have r²SCAN's shift from spin–orbit coupling, which nothing else has, and a glass's lie in the tails of its bands. Against 10 measured levels of dangling bonds at Si and SiC under SiO₂, HSE06 was 0.58 eV off on average (28% of the gap). That failed our check, as it did no better between like cases than predicting no change. On Si its +1/0 levels were on average 0.31 eV too low (28%), and its 0/−1 levels 0.13 eV too high (12%). On SiC those of a C adatom over a second-layer C, which may not be the measured centre, were 2.01 eV too high (62%). Against 46 measured levels of main-group defects in bulk crystals, placed in the middle of such stacks' channels, HSE06 gave a value for 43, and was 0.13 eV off on average (7% of the gap). That missed our marks, but beat predicting no change between like cases. Against 24 measured levels of transition metals placed likewise, HSE06 was 0.18 eV off on average (13% of the gap). That passed our check. Against 9 measured levels in insulators, which are less surely assigned, HSE06 gave a value for 7, and was 0.54 eV off on average (8% of the insulator's calculated gap), mostly too low. That missed our marks, but beat predicting no change between like cases. Against 36 measured valence offsets at insulators, HSE06 was 0.73 eV off on average (36% of their size), mostly too low. That missed our marks, but beat predicting no change between like cases. HSE06's isotropic hyperfine couplings were a median of 22% from 9 measured ones. That missed our marks, but beat predicting no change between like cases."], "members": [{"member": "2.0 Å into the InP from interface 2, the lower cation-terminated (001) face of InP under HfO₂ (at P12, which was bonded to four In)", "note": "In HSE06 these two charges are never the lowest together. In HSE06's charge −3 a neighbouring In has moved into the vacant site and left its own, which makes another defect. So a level between such a charge and another joins two different defects. In HSE06 these atoms have left their sites in the clean stack, by up to 1.7 Å: in charge −4, In23. The energies and levels of such a charge include that rearrangement. In HSE06's charge 0 and −1 the stack has rebonded well beyond the defect, and an atom over 5 Å away has moved by over 1 Å. Its energy and levels include that rearrangement. A cell of twice the area moves HSE06's energy of charge −3 by +0.23 eV and −4 by +0.16 eV, so the values aren't converged to better than that.", "HSE06": 0.26, "HISS": 0.5, "TASK": -0.06, "r²SCAN": -0.04}, {"member": "8.0 Å into the InP from interface 1, the upper cation-terminated (001) face of InP under HfO₂ (at P41, which was bonded to four In)", "note": "In HSE06 these two charges are never the lowest together. In a cell of twice the area, charge +3, +2 and +1 relaxed to other bonds, which is part of its change there.", "HSE06": 0.01, "HISS": 0.27, "TASK": -0.42, "r²SCAN": -0.27}], "agreement": {"margin": 0.05, "HISS against HSE06": {"on_each_member's_sign": {"agree": 1, "disagree": 0, "too_close_to_tell": 1}, "on_each_pair's_order": {"agree": 1, "disagree": 0}, "mean_difference": 0.25, "mean_absolute_difference_as_percent_of_the_mean_size": 185.2, "mean_absolute_difference_in_changes_between_members_as_percent_of_their_mean_size": 8.0}, "TASK against HSE06": {"on_each_member's_sign": {"agree": 0, "disagree": 1, "too_close_to_tell": 1}, "on_each_pair's_order": {"agree": 1, "disagree": 0}, "mean_difference": -0.375, "mean_absolute_difference_as_percent_of_the_mean_size": 277.8, "mean_absolute_difference_in_changes_between_members_as_percent_of_their_mean_size": 44.0}, "r²SCAN against HSE06": {"on_each_member's_sign": {"agree": 0, "disagree": 0, "too_close_to_tell": 2}, "on_each_pair's_order": {"agree": 1, "disagree": 0}, "mean_difference": -0.29, "mean_absolute_difference_as_percent_of_the_mean_size": 214.8, "mean_absolute_difference_in_changes_between_members_as_percent_of_their_mean_size": 8.0}}}, {"quantity": "the level +1/0, in eV over the valence edge of InP", "methods_and_checks": ["Plane-wave PAW DFT, with waves that fade out about a cutoff of 510 eV and end at 561, the one k-point (¼, ¼, ¼) and 0.01 eV of Gaussian smearing. The meta-GGA r²SCAN and the screened hybrid HSE06 each relaxed all the atoms, at a fixed lattice. Each cell is a periodic stack of 200 to 350 atoms or so, and a charge's images are corrected for in a model of layered dielectrics. Each charge has the lowest form that a search found near that site with the charge kept at the defect. Where a level lies outside the stack's gap, one of its charges is only metastable, and may lie several eV over a form that gives its carrier to the bands. A layer's band edges are calculated apart, in the same functional on a k-mesh, and lined up by the potential at its inner atoms. They are the bulk material's, and lack a thin layer's confinement, though a monolayer's are those of the lone sheet. A crystal's have r²SCAN's shift from spin–orbit coupling, which nothing else has, and a glass's lie in the tails of its bands. Against 10 measured levels of dangling bonds at Si and SiC under SiO₂, HSE06 was 0.58 eV off on average (28% of the gap). That failed our check, as it did no better between like cases than predicting no change. On Si its +1/0 levels were on average 0.31 eV too low (28%), and its 0/−1 levels 0.13 eV too high (12%). On SiC those of a C adatom over a second-layer C, which may not be the measured centre, were 2.01 eV too high (62%). Against 46 measured levels of main-group defects in bulk crystals, placed in the middle of such stacks' channels, HSE06 gave a value for 43, and was 0.13 eV off on average (7% of the gap). That missed our marks, but beat predicting no change between like cases. Against 24 measured levels of transition metals placed likewise, HSE06 was 0.18 eV off on average (13% of the gap). That passed our check. Against 9 measured levels in insulators, which are less surely assigned, HSE06 gave a value for 7, and was 0.54 eV off on average (8% of the insulator's calculated gap), mostly too low. That missed our marks, but beat predicting no change between like cases. Against 36 measured valence offsets at insulators, HSE06 was 0.73 eV off on average (36% of their size), mostly too low. That missed our marks, but beat predicting no change between like cases. HSE06's isotropic hyperfine couplings were a median of 22% from 9 measured ones. That missed our marks, but beat predicting no change between like cases."], "members": [{"member": "2.0 Å into the InP from interface 2, the lower cation-terminated (001) face of InP under HfO₂ (at P12, which was bonded to four In)", "note": "In HSE06's charge −3 a neighbouring In has moved into the vacant site and left its own, which makes another defect. So a level between such a charge and another joins two different defects. In HSE06 these atoms have left their sites in the clean stack, by up to 1.7 Å: in charge −4, In23. The energies and levels of such a charge include that rearrangement. In HSE06's charge 0 and −1 the stack has rebonded well beyond the defect, and an atom over 5 Å away has moved by over 1 Å. Its energy and levels include that rearrangement. A cell of twice the area moves HSE06's energy of charge −3 by +0.23 eV and −4 by +0.16 eV, so the values aren't converged to better than that.", "HSE06": 1.15, "HISS": 1.35, "TASK": 0.96, "r²SCAN": 0.86}, {"member": "4.9 Å into the InP from interface 2, the lower cation-terminated (001) face of InP under HfO₂ (at P31, which was bonded to four In)", "note": "In HSE06 these two charges are never the lowest together.", "HSE06": 1.05, "HISS": 1.33, "TASK": 0.83, "r²SCAN": 0.71}, {"member": "8.0 Å into the InP from interface 1, the upper cation-terminated (001) face of InP under HfO₂ (at P41, which was bonded to four In)", "note": "In HSE06 these two charges are never the lowest together. In a cell of twice the area, charge +3, +2 and +1 relaxed to other bonds, which is part of its change there.", "HSE06": 1.18, "HISS": 1.44, "TASK": 1.02, "r²SCAN": 0.85}], "agreement": {"margin": 0.05, "HISS against HSE06": {"on_each_member's_sign": {"agree": 3, "disagree": 0}, "on_each_pair's_order": {"agree": 1, "disagree": 0, "too_close_to_tell": 2}, "mean_difference": 0.247, "mean_absolute_difference_as_percent_of_the_mean_size": 21.9, "mean_absolute_difference_in_changes_between_members_as_percent_of_their_mean_size": 61.5}, "TASK against HSE06": {"on_each_member's_sign": {"agree": 3, "disagree": 0}, "on_each_pair's_order": {"agree": 2, "disagree": 0, "too_close_to_tell": 1}, "mean_difference": -0.19, "mean_absolute_difference_as_percent_of_the_mean_size": 16.9, "mean_absolute_difference_in_changes_between_members_as_percent_of_their_mean_size": 46.2}, "r²SCAN against HSE06": {"on_each_member's_sign": {"agree": 3, "disagree": 0}, "on_each_pair's_order": {"agree": 2, "disagree": 0, "too_close_to_tell": 1}, "mean_difference": -0.32, "mean_absolute_difference_as_percent_of_the_mean_size": 28.4, "mean_absolute_difference_in_changes_between_members_as_percent_of_their_mean_size": 38.5}}}, {"quantity": "the level 0/−1, in eV over the valence edge of InP", "methods_and_checks": ["Plane-wave PAW DFT, with waves that fade out about a cutoff of 510 eV and end at 561, the one k-point (¼, ¼, ¼) and 0.01 eV of Gaussian smearing. The meta-GGA r²SCAN and the screened hybrid HSE06 each relaxed all the atoms, at a fixed lattice. Each cell is a periodic stack of 200 to 350 atoms or so, and a charge's images are corrected for in a model of layered dielectrics. Each charge has the lowest form that a search found near that site with the charge kept at the defect. Where a level lies outside the stack's gap, one of its charges is only metastable, and may lie several eV over a form that gives its carrier to the bands. A layer's band edges are calculated apart, in the same functional on a k-mesh, and lined up by the potential at its inner atoms. They are the bulk material's, and lack a thin layer's confinement, though a monolayer's are those of the lone sheet. A crystal's have r²SCAN's shift from spin–orbit coupling, which nothing else has, and a glass's lie in the tails of its bands. Against 10 measured levels of dangling bonds at Si and SiC under SiO₂, HSE06 was 0.58 eV off on average (28% of the gap). That failed our check, as it did no better between like cases than predicting no change. On Si its +1/0 levels were on average 0.31 eV too low (28%), and its 0/−1 levels 0.13 eV too high (12%). On SiC those of a C adatom over a second-layer C, which may not be the measured centre, were 2.01 eV too high (62%). Against 46 measured levels of main-group defects in bulk crystals, placed in the middle of such stacks' channels, HSE06 gave a value for 43, and was 0.13 eV off on average (7% of the gap). That missed our marks, but beat predicting no change between like cases. Against 24 measured levels of transition metals placed likewise, HSE06 was 0.18 eV off on average (13% of the gap). That passed our check. Against 9 measured levels in insulators, which are less surely assigned, HSE06 gave a value for 7, and was 0.54 eV off on average (8% of the insulator's calculated gap), mostly too low. That missed our marks, but beat predicting no change between like cases. Against 36 measured valence offsets at insulators, HSE06 was 0.73 eV off on average (36% of their size), mostly too low. That missed our marks, but beat predicting no change between like cases. HSE06's isotropic hyperfine couplings were a median of 22% from 9 measured ones. That missed our marks, but beat predicting no change between like cases."], "members": [{"member": "2.0 Å into the InP from interface 2, the lower cation-terminated (001) face of InP under HfO₂ (at P12, which was bonded to four In)", "note": "In HSE06's charge −3 a neighbouring In has moved into the vacant site and left its own, which makes another defect. So a level between such a charge and another joins two different defects. In HSE06 these atoms have left their sites in the clean stack, by up to 1.7 Å: in charge −4, In23. The energies and levels of such a charge include that rearrangement. In HSE06's charge 0 and −1 the stack has rebonded well beyond the defect, and an atom over 5 Å away has moved by over 1 Å. Its energy and levels include that rearrangement. A cell of twice the area moves HSE06's energy of charge −3 by +0.23 eV and −4 by +0.16 eV, so the values aren't converged to better than that.", "HSE06": 1.18, "HISS": 1.45, "TASK": 1.15, "r²SCAN": 0.93}, {"member": "4.9 Å into the InP from interface 2, the lower cation-terminated (001) face of InP under HfO₂ (at P31, which was bonded to four In)", "note": "In HSE06 these two charges are never the lowest together.", "HSE06": 0.72, "HISS": 0.98, "TASK": 0.52, "r²SCAN": 0.46}, {"member": "8.0 Å into the InP from interface 1, the upper cation-terminated (001) face of InP under HfO₂ (at P41, which was bonded to four In)", "note": "In HSE06 these two charges are never the lowest together. In a cell of twice the area, charge +3, +2 and +1 relaxed to other bonds, which is part of its change there.", "HSE06": 0.94, "HISS": 1.22, "TASK": 0.69, "r²SCAN": 0.67}], "agreement": {"margin": 0.05, "HISS against HSE06": {"on_each_member's_sign": {"agree": 3, "disagree": 0}, "on_each_pair's_order": {"agree": 3, "disagree": 0}, "mean_difference": 0.27, "mean_absolute_difference_as_percent_of_the_mean_size": 28.5, "mean_absolute_difference_in_changes_between_members_as_percent_of_their_mean_size": 4.3}, "TASK against HSE06": {"on_each_member's_sign": {"agree": 3, "disagree": 0}, "on_each_pair's_order": {"agree": 3, "disagree": 0}, "mean_difference": -0.16, "mean_absolute_difference_as_percent_of_the_mean_size": 16.9, "mean_absolute_difference_in_changes_between_members_as_percent_of_their_mean_size": 47.8}, "r²SCAN against HSE06": {"on_each_member's_sign": {"agree": 3, "disagree": 0}, "on_each_pair's_order": {"agree": 3, "disagree": 0}, "mean_difference": -0.26, "mean_absolute_difference_as_percent_of_the_mean_size": 27.5, "mean_absolute_difference_in_changes_between_members_as_percent_of_their_mean_size": 4.3}}}, {"quantity": "the level −1/−2, in eV over the valence edge of InP", "methods_and_checks": ["Plane-wave PAW DFT, with waves that fade out about a cutoff of 510 eV and end at 561, the one k-point (¼, ¼, ¼) and 0.01 eV of Gaussian smearing. The meta-GGA r²SCAN and the screened hybrid HSE06 each relaxed all the atoms, at a fixed lattice. Each cell is a periodic stack of 200 to 350 atoms or so, and a charge's images are corrected for in a model of layered dielectrics. Each charge has the lowest form that a search found near that site with the charge kept at the defect. Where a level lies outside the stack's gap, one of its charges is only metastable, and may lie several eV over a form that gives its carrier to the bands. A layer's band edges are calculated apart, in the same functional on a k-mesh, and lined up by the potential at its inner atoms. They are the bulk material's, and lack a thin layer's confinement, though a monolayer's are those of the lone sheet. A crystal's have r²SCAN's shift from spin–orbit coupling, which nothing else has, and a glass's lie in the tails of its bands. Against 10 measured levels of dangling bonds at Si and SiC under SiO₂, HSE06 was 0.58 eV off on average (28% of the gap). That failed our check, as it did no better between like cases than predicting no change. On Si its +1/0 levels were on average 0.31 eV too low (28%), and its 0/−1 levels 0.13 eV too high (12%). On SiC those of a C adatom over a second-layer C, which may not be the measured centre, were 2.01 eV too high (62%). Against 46 measured levels of main-group defects in bulk crystals, placed in the middle of such stacks' channels, HSE06 gave a value for 43, and was 0.13 eV off on average (7% of the gap). That missed our marks, but beat predicting no change between like cases. Against 24 measured levels of transition metals placed likewise, HSE06 was 0.18 eV off on average (13% of the gap). That passed our check. Against 9 measured levels in insulators, which are less surely assigned, HSE06 gave a value for 7, and was 0.54 eV off on average (8% of the insulator's calculated gap), mostly too low. That missed our marks, but beat predicting no change between like cases. Against 36 measured valence offsets at insulators, HSE06 was 0.73 eV off on average (36% of their size), mostly too low. That missed our marks, but beat predicting no change between like cases. HSE06's isotropic hyperfine couplings were a median of 22% from 9 measured ones. That missed our marks, but beat predicting no change between like cases."], "members": [{"member": "2.0 Å into the InP from interface 2, the lower cation-terminated (001) face of InP under HfO₂ (at P12, which was bonded to four In)", "note": "In HSE06 these two charges are never the lowest together. In HSE06's charge −3 a neighbouring In has moved into the vacant site and left its own, which makes another defect. So a level between such a charge and another joins two different defects. In HSE06 these atoms have left their sites in the clean stack, by up to 1.7 Å: in charge −4, In23. The energies and levels of such a charge include that rearrangement. In HSE06's charge 0 and −1 the stack has rebonded well beyond the defect, and an atom over 5 Å away has moved by over 1 Å. Its energy and levels include that rearrangement. A cell of twice the area moves HSE06's energy of charge −3 by +0.23 eV and −4 by +0.16 eV, so the values aren't converged to better than that."}, {"member": "4.9 Å into the InP from interface 2, the lower cation-terminated (001) face of InP under HfO₂ (at P31, which was bonded to four In)", "HSE06": 1.66, "HISS": 1.97, "TASK": 1.7, "r²SCAN": 1.35}]}, {"quantity": "the formation energy of charge +3, in eV, with atoms exchanged with their elements and the Fermi level at the valence edge of InP", "methods_and_checks": ["Plane-wave PAW DFT, with waves that fade out about a cutoff of 510 eV and end at 561, the one k-point (¼, ¼, ¼) and 0.01 eV of Gaussian smearing. The meta-GGA r²SCAN and the screened hybrid HSE06 each relaxed all the atoms, at a fixed lattice. Each cell is a periodic stack of 200 to 350 atoms or so, and a charge's images are corrected for in a model of layered dielectrics. Each charge has the lowest form that a search found near that site with the charge kept at the defect. Where a level lies outside the stack's gap, one of its charges is only metastable, and may lie several eV over a form that gives its carrier to the bands. A layer's band edges are calculated apart, in the same functional on a k-mesh, and lined up by the potential at its inner atoms. They are the bulk material's, and lack a thin layer's confinement, though a monolayer's are those of the lone sheet. A crystal's have r²SCAN's shift from spin–orbit coupling, which nothing else has, and a glass's lie in the tails of its bands. Against 10 measured levels of dangling bonds at Si and SiC under SiO₂, HSE06 was 0.58 eV off on average (28% of the gap). That failed our check, as it did no better between like cases than predicting no change. On Si its +1/0 levels were on average 0.31 eV too low (28%), and its 0/−1 levels 0.13 eV too high (12%). On SiC those of a C adatom over a second-layer C, which may not be the measured centre, were 2.01 eV too high (62%). Against 46 measured levels of main-group defects in bulk crystals, placed in the middle of such stacks' channels, HSE06 gave a value for 43, and was 0.13 eV off on average (7% of the gap). That missed our marks, but beat predicting no change between like cases. Against 24 measured levels of transition metals placed likewise, HSE06 was 0.18 eV off on average (13% of the gap). That passed our check. Against 9 measured levels in insulators, which are less surely assigned, HSE06 gave a value for 7, and was 0.54 eV off on average (8% of the insulator's calculated gap), mostly too low. That missed our marks, but beat predicting no change between like cases. Against 36 measured valence offsets at insulators, HSE06 was 0.73 eV off on average (36% of their size), mostly too low. That missed our marks, but beat predicting no change between like cases. HSE06's isotropic hyperfine couplings were a median of 22% from 9 measured ones. That missed our marks, but beat predicting no change between like cases."], "members": [{"member": "2.0 Å into the InP from interface 2, the lower cation-terminated (001) face of InP under HfO₂ (at P12, which was bonded to four In)", "note": "In HSE06's charge −3 a neighbouring In has moved into the vacant site and left its own, which makes another defect. So a level between such a charge and another joins two different defects. In HSE06 these atoms have left their sites in the clean stack, by up to 1.7 Å: in charge −4, In23. The energies and levels of such a charge include that rearrangement. In HSE06's charge 0 and −1 the stack has rebonded well beyond the defect, and an atom over 5 Å away has moved by over 1 Å. Its energy and levels include that rearrangement. A cell of twice the area moves HSE06's energy of charge −3 by +0.23 eV and −4 by +0.16 eV, so the values aren't converged to better than that.", "HSE06": 0.67, "HISS": 0.34, "r²SCAN": 1.6}, {"member": "8.0 Å into the InP from interface 1, the upper cation-terminated (001) face of InP under HfO₂ (at P41, which was bonded to four In)", "note": "In a cell of twice the area, charge +3, +2 and +1 relaxed to other bonds, which is part of its change there.", "HSE06": 1.31, "HISS": 1.05, "r²SCAN": 2.15}], "agreement": {"margin": 0.05, "all methods": {"on_each_member's_sign": {"agree": 2, "disagree": 0}, "on_each_pair's_order": {"agree": 1, "disagree": 0}}, "HISS against HSE06": {"on_each_member's_sign": {"agree": 2, "disagree": 0}, "on_each_pair's_order": {"agree": 1, "disagree": 0}, "mean_difference": -0.295, "mean_absolute_difference_as_percent_of_the_mean_size": 29.8, "mean_absolute_difference_in_changes_between_members_as_percent_of_their_mean_size": 10.9}, "r²SCAN against HSE06": {"on_each_member's_sign": {"agree": 2, "disagree": 0}, "on_each_pair's_order": {"agree": 1, "disagree": 0}, "mean_difference": 0.885, "mean_absolute_difference_as_percent_of_the_mean_size": 89.4, "mean_absolute_difference_in_changes_between_members_as_percent_of_their_mean_size": 14.1}}}, {"quantity": "the formation energy of charge +2, in eV, with atoms exchanged with their elements and the Fermi level at the valence edge of InP", "methods_and_checks": ["Plane-wave PAW DFT, with waves that fade out about a cutoff of 510 eV and end at 561, the one k-point (¼, ¼, ¼) and 0.01 eV of Gaussian smearing. The meta-GGA r²SCAN and the screened hybrid HSE06 each relaxed all the atoms, at a fixed lattice. Each cell is a periodic stack of 200 to 350 atoms or so, and a charge's images are corrected for in a model of layered dielectrics. Each charge has the lowest form that a search found near that site with the charge kept at the defect. Where a level lies outside the stack's gap, one of its charges is only metastable, and may lie several eV over a form that gives its carrier to the bands. A layer's band edges are calculated apart, in the same functional on a k-mesh, and lined up by the potential at its inner atoms. They are the bulk material's, and lack a thin layer's confinement, though a monolayer's are those of the lone sheet. A crystal's have r²SCAN's shift from spin–orbit coupling, which nothing else has, and a glass's lie in the tails of its bands. Against 10 measured levels of dangling bonds at Si and SiC under SiO₂, HSE06 was 0.58 eV off on average (28% of the gap). That failed our check, as it did no better between like cases than predicting no change. On Si its +1/0 levels were on average 0.31 eV too low (28%), and its 0/−1 levels 0.13 eV too high (12%). On SiC those of a C adatom over a second-layer C, which may not be the measured centre, were 2.01 eV too high (62%). Against 46 measured levels of main-group defects in bulk crystals, placed in the middle of such stacks' channels, HSE06 gave a value for 43, and was 0.13 eV off on average (7% of the gap). That missed our marks, but beat predicting no change between like cases. Against 24 measured levels of transition metals placed likewise, HSE06 was 0.18 eV off on average (13% of the gap). That passed our check. Against 9 measured levels in insulators, which are less surely assigned, HSE06 gave a value for 7, and was 0.54 eV off on average (8% of the insulator's calculated gap), mostly too low. That missed our marks, but beat predicting no change between like cases. Against 36 measured valence offsets at insulators, HSE06 was 0.73 eV off on average (36% of their size), mostly too low. That missed our marks, but beat predicting no change between like cases. HSE06's isotropic hyperfine couplings were a median of 22% from 9 measured ones. That missed our marks, but beat predicting no change between like cases."], "members": [{"member": "2.0 Å into the InP from interface 2, the lower cation-terminated (001) face of InP under HfO₂ (at P12, which was bonded to four In)", "note": "In HSE06's charge −3 a neighbouring In has moved into the vacant site and left its own, which makes another defect. So a level between such a charge and another joins two different defects. In HSE06 these atoms have left their sites in the clean stack, by up to 1.7 Å: in charge −4, In23. The energies and levels of such a charge include that rearrangement. In HSE06's charge 0 and −1 the stack has rebonded well beyond the defect, and an atom over 5 Å away has moved by over 1 Å. Its energy and levels include that rearrangement. A cell of twice the area moves HSE06's energy of charge −3 by +0.23 eV and −4 by +0.16 eV, so the values aren't converged to better than that.", "HSE06": 1.3, "HISS": 1.19, "r²SCAN": 1.87}, {"member": "8.0 Å into the InP from interface 1, the upper cation-terminated (001) face of InP under HfO₂ (at P41, which was bonded to four In)", "note": "In a cell of twice the area, charge +3, +2 and +1 relaxed to other bonds, which is part of its change there.", "HSE06": 1.75, "HISS": 1.67, "r²SCAN": 2.28}], "agreement": {"margin": 0.05, "all methods": {"on_each_member's_sign": {"agree": 2, "disagree": 0}, "on_each_pair's_order": {"agree": 1, "disagree": 0}}, "HISS against HSE06": {"on_each_member's_sign": {"agree": 2, "disagree": 0}, "on_each_pair's_order": {"agree": 1, "disagree": 0}, "mean_difference": -0.095, "mean_absolute_difference_as_percent_of_the_mean_size": 6.2, "mean_absolute_difference_in_changes_between_members_as_percent_of_their_mean_size": 6.7}, "r²SCAN against HSE06": {"on_each_member's_sign": {"agree": 2, "disagree": 0}, "on_each_pair's_order": {"agree": 1, "disagree": 0}, "mean_difference": 0.55, "mean_absolute_difference_as_percent_of_the_mean_size": 36.1, "mean_absolute_difference_in_changes_between_members_as_percent_of_their_mean_size": 8.9}}}, {"quantity": "the formation energy of charge +1, in eV, with atoms exchanged with their elements and the Fermi level at the valence edge of InP", "methods_and_checks": ["Plane-wave PAW DFT, with waves that fade out about a cutoff of 510 eV and end at 561, the one k-point (¼, ¼, ¼) and 0.01 eV of Gaussian smearing. The meta-GGA r²SCAN and the screened hybrid HSE06 each relaxed all the atoms, at a fixed lattice. Each cell is a periodic stack of 200 to 350 atoms or so, and a charge's images are corrected for in a model of layered dielectrics. Each charge has the lowest form that a search found near that site with the charge kept at the defect. Where a level lies outside the stack's gap, one of its charges is only metastable, and may lie several eV over a form that gives its carrier to the bands. A layer's band edges are calculated apart, in the same functional on a k-mesh, and lined up by the potential at its inner atoms. They are the bulk material's, and lack a thin layer's confinement, though a monolayer's are those of the lone sheet. A crystal's have r²SCAN's shift from spin–orbit coupling, which nothing else has, and a glass's lie in the tails of its bands. Against 10 measured levels of dangling bonds at Si and SiC under SiO₂, HSE06 was 0.58 eV off on average (28% of the gap). That failed our check, as it did no better between like cases than predicting no change. On Si its +1/0 levels were on average 0.31 eV too low (28%), and its 0/−1 levels 0.13 eV too high (12%). On SiC those of a C adatom over a second-layer C, which may not be the measured centre, were 2.01 eV too high (62%). Against 46 measured levels of main-group defects in bulk crystals, placed in the middle of such stacks' channels, HSE06 gave a value for 43, and was 0.13 eV off on average (7% of the gap). That missed our marks, but beat predicting no change between like cases. Against 24 measured levels of transition metals placed likewise, HSE06 was 0.18 eV off on average (13% of the gap). That passed our check. Against 9 measured levels in insulators, which are less surely assigned, HSE06 gave a value for 7, and was 0.54 eV off on average (8% of the insulator's calculated gap), mostly too low. That missed our marks, but beat predicting no change between like cases. Against 36 measured valence offsets at insulators, HSE06 was 0.73 eV off on average (36% of their size), mostly too low. That missed our marks, but beat predicting no change between like cases. HSE06's isotropic hyperfine couplings were a median of 22% from 9 measured ones. That missed our marks, but beat predicting no change between like cases."], "members": [{"member": "2.0 Å into the InP from interface 2, the lower cation-terminated (001) face of InP under HfO₂ (at P12, which was bonded to four In)", "note": "In HSE06's charge −3 a neighbouring In has moved into the vacant site and left its own, which makes another defect. So a level between such a charge and another joins two different defects. In HSE06 these atoms have left their sites in the clean stack, by up to 1.7 Å: in charge −4, In23. The energies and levels of such a charge include that rearrangement. In HSE06's charge 0 and −1 the stack has rebonded well beyond the defect, and an atom over 5 Å away has moved by over 1 Å. Its energy and levels include that rearrangement. A cell of twice the area moves HSE06's energy of charge −3 by +0.23 eV and −4 by +0.16 eV, so the values aren't converged to better than that.", "HSE06": 1.56, "HISS": 1.7, "r²SCAN": 1.83}, {"member": "4.9 Å into the InP from interface 2, the lower cation-terminated (001) face of InP under HfO₂ (at P31, which was bonded to four In)", "HSE06": 1.92, "HISS": 2.04, "r²SCAN": 2.19}, {"member": "8.0 Å into the InP from interface 1, the upper cation-terminated (001) face of InP under HfO₂ (at P41, which was bonded to four In)", "note": "In a cell of twice the area, charge +3, +2 and +1 relaxed to other bonds, which is part of its change there.", "HSE06": 1.76, "r²SCAN": 2.01}]}, {"quantity": "the formation energy of charge 0, in eV, with atoms exchanged with their elements", "methods_and_checks": ["Plane-wave PAW DFT, with waves that fade out about a cutoff of 510 eV and end at 561, the one k-point (¼, ¼, ¼) and 0.01 eV of Gaussian smearing. The meta-GGA r²SCAN and the screened hybrid HSE06 each relaxed all the atoms, at a fixed lattice. Each cell is a periodic stack of 200 to 350 atoms or so, and a charge's images are corrected for in a model of layered dielectrics. Each charge has the lowest form that a search found near that site with the charge kept at the defect. Where a level lies outside the stack's gap, one of its charges is only metastable, and may lie several eV over a form that gives its carrier to the bands. A layer's band edges are calculated apart, in the same functional on a k-mesh, and lined up by the potential at its inner atoms. They are the bulk material's, and lack a thin layer's confinement, though a monolayer's are those of the lone sheet. A crystal's have r²SCAN's shift from spin–orbit coupling, which nothing else has, and a glass's lie in the tails of its bands. Against 10 measured levels of dangling bonds at Si and SiC under SiO₂, HSE06 was 0.58 eV off on average (28% of the gap). That failed our check, as it did no better between like cases than predicting no change. On Si its +1/0 levels were on average 0.31 eV too low (28%), and its 0/−1 levels 0.13 eV too high (12%). On SiC those of a C adatom over a second-layer C, which may not be the measured centre, were 2.01 eV too high (62%). Against 46 measured levels of main-group defects in bulk crystals, placed in the middle of such stacks' channels, HSE06 gave a value for 43, and was 0.13 eV off on average (7% of the gap). That missed our marks, but beat predicting no change between like cases. Against 24 measured levels of transition metals placed likewise, HSE06 was 0.18 eV off on average (13% of the gap). That passed our check. Against 9 measured levels in insulators, which are less surely assigned, HSE06 gave a value for 7, and was 0.54 eV off on average (8% of the insulator's calculated gap), mostly too low. That missed our marks, but beat predicting no change between like cases. Against 36 measured valence offsets at insulators, HSE06 was 0.73 eV off on average (36% of their size), mostly too low. That missed our marks, but beat predicting no change between like cases. HSE06's isotropic hyperfine couplings were a median of 22% from 9 measured ones. That missed our marks, but beat predicting no change between like cases."], "members": [{"member": "2.0 Å into the InP from interface 2, the lower cation-terminated (001) face of InP under HfO₂ (at P12, which was bonded to four In)", "note": "In HSE06's charge −3 a neighbouring In has moved into the vacant site and left its own, which makes another defect. So a level between such a charge and another joins two different defects. In HSE06 these atoms have left their sites in the clean stack, by up to 1.7 Å: in charge −4, In23. The energies and levels of such a charge include that rearrangement. In HSE06's charge 0 and −1 the stack has rebonded well beyond the defect, and an atom over 5 Å away has moved by over 1 Å. Its energy and levels include that rearrangement. A cell of twice the area moves HSE06's energy of charge −3 by +0.23 eV and −4 by +0.16 eV, so the values aren't converged to better than that.", "HSE06": 2.71, "HISS": 3.04, "r²SCAN": 2.7}, {"member": "4.9 Å into the InP from interface 2, the lower cation-terminated (001) face of InP under HfO₂ (at P31, which was bonded to four In)", "HSE06": 2.98, "HISS": 3.37, "r²SCAN": 2.9}, {"member": "8.0 Å into the InP from interface 1, the upper cation-terminated (001) face of InP under HfO₂ (at P41, which was bonded to four In)", "note": "In a cell of twice the area, charge +3, +2 and +1 relaxed to other bonds, which is part of its change there.", "HSE06": 2.94, "HISS": 3.38, "r²SCAN": 2.86}], "agreement": {"margin": 0.05, "all methods": {"on_each_member's_sign": {"agree": 3, "disagree": 0}, "on_each_pair's_order": {"agree": 2, "disagree": 0, "too_close_to_tell": 1}}, "HISS against HSE06": {"on_each_member's_sign": {"agree": 3, "disagree": 0}, "on_each_pair's_order": {"agree": 2, "disagree": 0, "too_close_to_tell": 1}, "mean_difference": 0.387, "mean_absolute_difference_as_percent_of_the_mean_size": 13.4, "mean_absolute_difference_in_changes_between_members_as_percent_of_their_mean_size": 40.7}, "r²SCAN against HSE06": {"on_each_member's_sign": {"agree": 3, "disagree": 0}, "on_each_pair's_order": {"agree": 2, "disagree": 0, "too_close_to_tell": 1}, "mean_difference": -0.0567, "mean_absolute_difference_as_percent_of_the_mean_size": 2.0, "mean_absolute_difference_in_changes_between_members_as_percent_of_their_mean_size": 25.9}}}, {"quantity": "the formation energy of charge −1, in eV, with atoms exchanged with their elements and the Fermi level at the valence edge of InP", "methods_and_checks": ["Plane-wave PAW DFT, with waves that fade out about a cutoff of 510 eV and end at 561, the one k-point (¼, ¼, ¼) and 0.01 eV of Gaussian smearing. The meta-GGA r²SCAN and the screened hybrid HSE06 each relaxed all the atoms, at a fixed lattice. Each cell is a periodic stack of 200 to 350 atoms or so, and a charge's images are corrected for in a model of layered dielectrics. Each charge has the lowest form that a search found near that site with the charge kept at the defect. Where a level lies outside the stack's gap, one of its charges is only metastable, and may lie several eV over a form that gives its carrier to the bands. A layer's band edges are calculated apart, in the same functional on a k-mesh, and lined up by the potential at its inner atoms. They are the bulk material's, and lack a thin layer's confinement, though a monolayer's are those of the lone sheet. A crystal's have r²SCAN's shift from spin–orbit coupling, which nothing else has, and a glass's lie in the tails of its bands. Against 10 measured levels of dangling bonds at Si and SiC under SiO₂, HSE06 was 0.58 eV off on average (28% of the gap). That failed our check, as it did no better between like cases than predicting no change. On Si its +1/0 levels were on average 0.31 eV too low (28%), and its 0/−1 levels 0.13 eV too high (12%). On SiC those of a C adatom over a second-layer C, which may not be the measured centre, were 2.01 eV too high (62%). Against 46 measured levels of main-group defects in bulk crystals, placed in the middle of such stacks' channels, HSE06 gave a value for 43, and was 0.13 eV off on average (7% of the gap). That missed our marks, but beat predicting no change between like cases. Against 24 measured levels of transition metals placed likewise, HSE06 was 0.18 eV off on average (13% of the gap). That passed our check. Against 9 measured levels in insulators, which are less surely assigned, HSE06 gave a value for 7, and was 0.54 eV off on average (8% of the insulator's calculated gap), mostly too low. That missed our marks, but beat predicting no change between like cases. Against 36 measured valence offsets at insulators, HSE06 was 0.73 eV off on average (36% of their size), mostly too low. That missed our marks, but beat predicting no change between like cases. HSE06's isotropic hyperfine couplings were a median of 22% from 9 measured ones. That missed our marks, but beat predicting no change between like cases."], "members": [{"member": "2.0 Å into the InP from interface 2, the lower cation-terminated (001) face of InP under HfO₂ (at P12, which was bonded to four In)", "note": "In HSE06's charge −3 a neighbouring In has moved into the vacant site and left its own, which makes another defect. So a level between such a charge and another joins two different defects. In HSE06 these atoms have left their sites in the clean stack, by up to 1.7 Å: in charge −4, In23. The energies and levels of such a charge include that rearrangement. In HSE06's charge 0 and −1 the stack has rebonded well beyond the defect, and an atom over 5 Å away has moved by over 1 Å. Its energy and levels include that rearrangement. A cell of twice the area moves HSE06's energy of charge −3 by +0.23 eV and −4 by +0.16 eV, so the values aren't converged to better than that.", "HSE06": 3.9, "HISS": 4.49, "r²SCAN": 3.63}, {"member": "4.9 Å into the InP from interface 2, the lower cation-terminated (001) face of InP under HfO₂ (at P31, which was bonded to four In)", "HSE06": 3.7, "HISS": 4.35, "r²SCAN": 3.36}, {"member": "8.0 Å into the InP from interface 1, the upper cation-terminated (001) face of InP under HfO₂ (at P41, which was bonded to four In)", "note": "In a cell of twice the area, charge +3, +2 and +1 relaxed to other bonds, which is part of its change there.", "HSE06": 3.88, "HISS": 4.6, "r²SCAN": 3.54}], "agreement": {"margin": 0.05, "all methods": {"on_each_member's_sign": {"agree": 3, "disagree": 0}, "on_each_pair's_order": {"agree": 2, "disagree": 1}}, "HISS against HSE06": {"on_each_member's_sign": {"agree": 3, "disagree": 0}, "on_each_pair's_order": {"agree": 2, "disagree": 0, "too_close_to_tell": 1}, "mean_difference": 0.653, "mean_absolute_difference_as_percent_of_the_mean_size": 17.1, "mean_absolute_difference_in_changes_between_members_as_percent_of_their_mean_size": 65.0}, "r²SCAN against HSE06": {"on_each_member's_sign": {"agree": 3, "disagree": 0}, "on_each_pair's_order": {"agree": 2, "disagree": 0, "too_close_to_tell": 1}, "mean_difference": -0.317, "mean_absolute_difference_as_percent_of_the_mean_size": 8.3, "mean_absolute_difference_in_changes_between_members_as_percent_of_their_mean_size": 35.0}}}, {"quantity": "the formation energy of charge −2, in eV, with atoms exchanged with their elements and the Fermi level at the valence edge of InP", "methods_and_checks": ["Plane-wave PAW DFT, with waves that fade out about a cutoff of 510 eV and end at 561, the one k-point (¼, ¼, ¼) and 0.01 eV of Gaussian smearing. The meta-GGA r²SCAN and the screened hybrid HSE06 each relaxed all the atoms, at a fixed lattice. Each cell is a periodic stack of 200 to 350 atoms or so, and a charge's images are corrected for in a model of layered dielectrics. Each charge has the lowest form that a search found near that site with the charge kept at the defect. Where a level lies outside the stack's gap, one of its charges is only metastable, and may lie several eV over a form that gives its carrier to the bands. A layer's band edges are calculated apart, in the same functional on a k-mesh, and lined up by the potential at its inner atoms. They are the bulk material's, and lack a thin layer's confinement, though a monolayer's are those of the lone sheet. A crystal's have r²SCAN's shift from spin–orbit coupling, which nothing else has, and a glass's lie in the tails of its bands. Against 10 measured levels of dangling bonds at Si and SiC under SiO₂, HSE06 was 0.58 eV off on average (28% of the gap). That failed our check, as it did no better between like cases than predicting no change. On Si its +1/0 levels were on average 0.31 eV too low (28%), and its 0/−1 levels 0.13 eV too high (12%). On SiC those of a C adatom over a second-layer C, which may not be the measured centre, were 2.01 eV too high (62%). Against 46 measured levels of main-group defects in bulk crystals, placed in the middle of such stacks' channels, HSE06 gave a value for 43, and was 0.13 eV off on average (7% of the gap). That missed our marks, but beat predicting no change between like cases. Against 24 measured levels of transition metals placed likewise, HSE06 was 0.18 eV off on average (13% of the gap). That passed our check. Against 9 measured levels in insulators, which are less surely assigned, HSE06 gave a value for 7, and was 0.54 eV off on average (8% of the insulator's calculated gap), mostly too low. That missed our marks, but beat predicting no change between like cases. Against 36 measured valence offsets at insulators, HSE06 was 0.73 eV off on average (36% of their size), mostly too low. That missed our marks, but beat predicting no change between like cases. HSE06's isotropic hyperfine couplings were a median of 22% from 9 measured ones. That missed our marks, but beat predicting no change between like cases."], "members": [{"member": "2.0 Å into the InP from interface 2, the lower cation-terminated (001) face of InP under HfO₂ (at P12, which was bonded to four In)", "note": "In HSE06's charge −3 a neighbouring In has moved into the vacant site and left its own, which makes another defect. So a level between such a charge and another joins two different defects. In HSE06 these atoms have left their sites in the clean stack, by up to 1.7 Å: in charge −4, In23. The energies and levels of such a charge include that rearrangement. In HSE06's charge 0 and −1 the stack has rebonded well beyond the defect, and an atom over 5 Å away has moved by over 1 Å. Its energy and levels include that rearrangement. A cell of twice the area moves HSE06's energy of charge −3 by +0.23 eV and −4 by +0.16 eV, so the values aren't converged to better than that.", "HSE06": 5.71, "HISS": 6.66, "r²SCAN": 5.06}, {"member": "4.9 Å into the InP from interface 2, the lower cation-terminated (001) face of InP under HfO₂ (at P31, which was bonded to four In)", "HSE06": 5.36, "HISS": 6.32, "r²SCAN": 4.71}], "agreement": {"margin": 0.05, "all methods": {"on_each_member's_sign": {"agree": 2, "disagree": 0}, "on_each_pair's_order": {"agree": 1, "disagree": 0}}, "HISS against HSE06": {"on_each_member's_sign": {"agree": 2, "disagree": 0}, "on_each_pair's_order": {"agree": 1, "disagree": 0}, "mean_difference": 0.955, "mean_absolute_difference_as_percent_of_the_mean_size": 17.3, "mean_absolute_difference_in_changes_between_members_as_percent_of_their_mean_size": 2.9}, "r²SCAN against HSE06": {"on_each_member's_sign": {"agree": 2, "disagree": 0}, "on_each_pair's_order": {"agree": 1, "disagree": 0}, "mean_difference": -0.65, "mean_absolute_difference_as_percent_of_the_mean_size": 11.7, "mean_absolute_difference_in_changes_between_members_as_percent_of_their_mean_size": 0.0}}}, {"quantity": "the level +1/−1, in eV over the valence edge of InP", "methods_and_checks": ["Plane-wave PAW DFT, with waves that fade out about a cutoff of 510 eV and end at 561, the one k-point (¼, ¼, ¼) and 0.01 eV of Gaussian smearing. The meta-GGA r²SCAN and the screened hybrid HSE06 each relaxed all the atoms, at a fixed lattice. Each cell is a periodic stack of 200 to 350 atoms or so, and a charge's images are corrected for in a model of layered dielectrics. Each charge has the lowest form that a search found near that site with the charge kept at the defect. Where a level lies outside the stack's gap, one of its charges is only metastable, and may lie several eV over a form that gives its carrier to the bands. A layer's band edges are calculated apart, in the same functional on a k-mesh, and lined up by the potential at its inner atoms. They are the bulk material's, and lack a thin layer's confinement, though a monolayer's are those of the lone sheet. A crystal's have r²SCAN's shift from spin–orbit coupling, which nothing else has, and a glass's lie in the tails of its bands. Against 10 measured levels of dangling bonds at Si and SiC under SiO₂, HSE06 was 0.58 eV off on average (28% of the gap). That failed our check, as it did no better between like cases than predicting no change. On Si its +1/0 levels were on average 0.31 eV too low (28%), and its 0/−1 levels 0.13 eV too high (12%). On SiC those of a C adatom over a second-layer C, which may not be the measured centre, were 2.01 eV too high (62%). Against 46 measured levels of main-group defects in bulk crystals, placed in the middle of such stacks' channels, HSE06 gave a value for 43, and was 0.13 eV off on average (7% of the gap). That missed our marks, but beat predicting no change between like cases. Against 24 measured levels of transition metals placed likewise, HSE06 was 0.18 eV off on average (13% of the gap). That passed our check. Against 9 measured levels in insulators, which are less surely assigned, HSE06 gave a value for 7, and was 0.54 eV off on average (8% of the insulator's calculated gap), mostly too low. That missed our marks, but beat predicting no change between like cases. Against 36 measured valence offsets at insulators, HSE06 was 0.73 eV off on average (36% of their size), mostly too low. That missed our marks, but beat predicting no change between like cases. HSE06's isotropic hyperfine couplings were a median of 22% from 9 measured ones. That missed our marks, but beat predicting no change between like cases."], "members": [{"member": "4.9 Å into the InP from interface 2, the lower cation-terminated (001) face of InP under HfO₂ (at P31, which was bonded to four In)", "HSE06": 0.89, "HISS": 1.15, "TASK": 0.68, "r²SCAN": 0.58}, {"member": "8.0 Å into the InP from interface 1, the upper cation-terminated (001) face of InP under HfO₂ (at P41, which was bonded to four In)", "note": "In a cell of twice the area, charge +3, +2 and +1 relaxed to other bonds, which is part of its change there.", "HSE06": 1.06, "HISS": 1.33, "TASK": 0.85, "r²SCAN": 0.76}], "agreement": {"margin": 0.05, "HISS against HSE06": {"on_each_member's_sign": {"agree": 2, "disagree": 0}, "on_each_pair's_order": {"agree": 1, "disagree": 0}, "mean_difference": 0.265, "mean_absolute_difference_as_percent_of_the_mean_size": 27.2, "mean_absolute_difference_in_changes_between_members_as_percent_of_their_mean_size": 5.9}, "TASK against HSE06": {"on_each_member's_sign": {"agree": 2, "disagree": 0}, "on_each_pair's_order": {"agree": 1, "disagree": 0}, "mean_difference": -0.21, "mean_absolute_difference_as_percent_of_the_mean_size": 21.5, "mean_absolute_difference_in_changes_between_members_as_percent_of_their_mean_size": 0.0}, "r²SCAN against HSE06": {"on_each_member's_sign": {"agree": 2, "disagree": 0}, "on_each_pair's_order": {"agree": 1, "disagree": 0}, "mean_difference": -0.305, "mean_absolute_difference_as_percent_of_the_mean_size": 31.3, "mean_absolute_difference_in_changes_between_members_as_percent_of_their_mean_size": 5.9}}}]}